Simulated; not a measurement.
{"formula": "Ca3Ag2Sn4", "space_group": "C2/m", "property": "plasma frequency and Fermi velocity", "method": {"name": "r²SCAN", "program": "The DFT code and BoltzTraP2 26.3.1", "known_error": "In our tests on 28 metals, its plasma frequencies missed the measured ones by 13% in the median and were mostly too high, most of all in the magnets Fe and FeSn, at 1.7 and 2.6 times the measured."}, "notes": ["BoltzTraP2 interpolated the bands from 642 irreducible k-points. The sums over the Fermi surface are at 300 K, without spin–orbit coupling. The plasma frequency is Drude's, unscreened. All electrons are taken to have one mean free path λ, which isn't calculated. Correlations that make electrons heavier are left out."], "structure": {"cell": {"a": 11.88, "b": 4.617, "c": 8.961, "beta": 104.17}, "sites": [["Ca", "2a", 0, 0, 0], ["Ca", "4i", 0.3762, 0, 0.304], ["Ag", "4i", 0.2951, 0, 0.6134], ["Sn", "4i", 0.0749, 0, 0.3921], ["Sn", "4i", 0.2951, 0, 0.9285]], "relaxed_in": "r²SCAN", "starting_structure": "a calculated one from the Alexandria database"}, "values": {"plasma_frequency_eV": 3.62, "rms_fermi_velocity_1e5_m_per_s": 6.03, "resistivity_times_mean_free_path_1e-16_ohm_m2": 23.7, "lowest_plasma_frequency_eV": 2.19, "highest_plasma_frequency_eV": 4.38, "resistivity_times_mean_free_path_along_best_axis_1e-16_ohm_m2": 17.6, "resistivity_times_mean_free_path_along_worst_axis_1e-16_ohm_m2": 59.8}, "ground_state": {"method": "r²SCAN", "program": "dft", "energy_above_hull_meV_per_atom": 33, "magnetic_order": "none"}, "notes_on_the_results": {"notes": ["The plasma frequency is 4.38 eV at 7° from a, 3.92 along b and 2.19 at 7° from the normal to the ab plane, with a root mean square of 3.62. On their own k-mesh, these sums have 0.36 states per eV and atom at the Fermi level.", "The resistivity times λ is 17.6 × 10⁻¹⁶ Ω m² at 7° from a, 18.8 along b and 59.8 at 7° from the normal to the ab plane, with a harmonic mean of 23.7."]}, "run_times": {"this_property": ["r²SCAN single point with band energies, 5 runs (9 atoms, 200 k-points): from 13 s (bands at 88 k-points) to 24 s (bands at 320 k-points) on 16 vCPUs (AMD EPYC), summing to 1.7 min.", "BoltzTraP2, band interpolation and Boltzmann transport, 3 runs (9 atoms): from 4 s (4 bands, 88 irreducible k-points) to 6 s (4 bands, 642 irreducible k-points) on 4 vCPUs (AMD EPYC), summing to 14 s.", "Together these used 29 vCPU-minutes."]}}